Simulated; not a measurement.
{"subject": "Diffusion of F along the coincidence interface of Mo(110) with Ta-terminated WC-type TaN(0001)", "series": ["Solutes and the host's own atoms diffusing along the coincidence interface of Mo(110) with Ta-terminated WC-type TaN(0001), in which the moving element changes", "Diffusion of F along interfaces of Mo (bcc), in which the liner or cap changes"], "method": "Plane-wave PAW r²SCAN, at a cutoff of 570 eV, with no spin–orbit coupling, zero-point energy, tunnelling or entropy. The periodic cell has 188 sites and one defect, 7.7 Å from its images. Its size is fixed, as are the atoms at its second interface, 13.5 Å away through the Mo and 11.1 Å on the other side. The perfect crystal's cell has 128 sites, and meshes that are about as dense. A learned potential proposed the defect's forms and the hops between them, some of several atoms at once, from 4.5 Å into the Mo, where heights are negative, to 1.0 Å beyond the interface. The guest wasn't tried on the sites of the TaN or inside that, where it may lie lower. An optimiser of ours then relaxed on r²SCAN's forces the forms that might be lowest, and the forms and saddles of the lowest routes, aiming at 0.03 eV/Å, on 3 k-points and with a Gaussian smearing of 0.25 eV. Those runs had no spin. Hops in which atoms pass from site to site in a ring round the cell were left out. Each relaxed hop was traced from end to end, in steps that move no atom by more than about 1 Å, so a short one may have no points but its ends and its top. No frequencies were calculated. Each energy is a single point on 23 k-points, with a search for lower electronic states, extrapolated from a smearing of 0.15 eV. There the program solves a few k-points and interpolates to the rest, and the search's trials take a coarser mesh. The other methods are such single points on r²SCAN's deciding structures, on 23 k-points, scaled to their own volume of Mo: PBEsol (510 eV, lengths × 0.9932) and RPBE (510 eV, lengths × 1.008). Lengths, charges and moments are r²SCAN's. A route is a chain of hops that carries F on without end, at least partly along the named direction, and its migration barrier is its highest point over that defect's lowest form. A guest and its vacancy or extra atom travel together, within about half the cell's width, so routes on which they part are left out. Each activation energy counts from the lowest state in its own cell, so where the interface binds the mover it can have a higher one than the crystal and still carry more. An activation energy adds the cost of forming that defect from the lowest state of F in the same cell, with the host's atoms taken from or given to the perfect crystal.", "known_errors": "In random cases without a gap, a second search, twice as hard and on another potential, changed the easiest direction's value by 0.03 eV on average (2% of the mean value), and by over 0.1 eV in 4 of 32, and the other direction's by 0.02 eV on average (1% of the mean value), and by over 0.1 eV in 3 of 32. In tests, mostly of metals' grain boundaries, a new search in a cell of about twice the area changed the easiest direction's value by 0.15 eV on average (8% of the mean value), and by over 0.1 eV in 7 of 12, and the other direction's by 0.13 eV on average (6% of the mean value), and by over 0.1 eV in 3 of 11. One ordered boundary or interface at 0 K isn't a real one, which is more disordered and has many routes.", "lab_check": "This sort missed its lab check, of activation energies along wires' interfaces. Differences between liners or caps were off by 0.39 eV, or 128% of their measured size. Real liners and caps are often amorphous, and ours are crystals.", "clean_interface": {"method": "r²SCAN", "surface_cells_of_wire_and_partner": [15, 14], "angle_between_their_shortest_lattice_vectors_deg": 0.4, "wire_strain_percent": 0, "partner_principal_strains_percent": [1.4, -0.7], "wire_thickness_A": 13.5, "partner_thickness_A": 11.0, "wire_atoms_in_a_full_layer": 15, "wire_atoms_added_at_the_interface": 0, "wires_outer_layers": [{"atoms": 15, "spacing_from_the_partners_first_layer_A": 2.37}], "pairs_across_the_interface": {"Mo-N": {"shortest_A": 3.87}, "Mo-Ta": {"shortest_A": 2.72, "within_3.89_A": {"pairs_per_nm2": 53.2, "mean_A": 3.09}}}, "work_of_separation_J_m2": 5.8, "work_of_parting_one_layer_within_the_wire_J_m2": 6.04, "found_by": "learned potentials' searches over translations and the number of the wire's atoms, with the lowest forms relaxed in r²SCAN. The orientation and termination were chosen, and the interface was kept sharp."}, "in_the_perfect_crystal": [{"defect": "F on a site", "searched": {"PET-MAD": {"starts": 5, "forms": 1}, "r²SCAN": {"forms": 1}}, "forms": [{"form": "A", "F": {"neighbours_A": {"Mo": [2.16, 2.32, 2.32, 2.33, 2.33]}, "next_atom_beyond_those_A": 3.35, "Voronoi_volume_A3": 14.7, "from_the_nearest_Mo_site_A": 1.08, "Bader_charge_e": -0.79}, "over_the_lowest_form_eV": {"r²SCAN": 0.0}}], "lowest_form_over_the_lowest_state_of_F_here_eV": {"r²SCAN": 0.0, "PBEsol": 0.0, "RPBE": 0.0}}, {"defect": "F in place of Mo, with one Mo vacancy", "not_calculated": "The learned potential put this defect's forms, and any routes that it found, over 1 eV above another's."}, {"defect": "F as an interstitial", "searched": {"PET-MAD": {"starts": 18, "forms": 1, "paths": 12}, "r²SCAN": {"forms": 1, "paths": 4}}, "forms": [{"form": "A", "F": {"neighbours_A": {"Mo": [2.03, 2.03, 2.03, 2.04]}, "next_atom_beyond_those_A": 2.9, "Voronoi_volume_A3": 11.0, "Bader_charge_e": -0.82}, "over_the_lowest_form_eV": {"r²SCAN": 0.0}}], "lowest_form_over_the_lowest_state_of_F_here_eV": {"r²SCAN": 0.35, "PBEsol": 0.41, "RPBE": 0.51}, "main_hops": [{"hop": 1, "between_forms": ["A", "A"], "atoms_that_move_A": [["F", 1.58]], "F_at_the_top": {"neighbours_A": {"Mo": [1.99, 1.99, 2.07, 2.35, 2.36]}, "next_atom_beyond_those_A": 2.78, "Voronoi_volume_A3": 11.0, "Bader_charge_e": -0.83}, "top_over_its_two_ends_eV": {"r²SCAN": [0.22, 0.22]}, "top_over_the_lowest_form_eV": {"r²SCAN": 0.22}}], "lowest_route_in_any_direction": {"hops_in_a_repeat": 2, "repeat_A": 3.15, "highest_hop": 1, "migration_barrier_eV": {"r²SCAN": 0.22, "PBEsol": 0.24, "RPBE": 0.21}}}], "at_the_interface": [{"defect": "F on a site", "searched": {"PET-MAD": {"starts": 46, "forms": 30}, "r²SCAN": {"forms": 2}}, "forms": [{"form": "A", "F": {"height_A": -0.06, "neighbours_A": {"Ta": [2.1, 2.16, 2.2]}, "next_atom_beyond_those_A": 2.71, "Voronoi_volume_A3": 15.7, "from_the_nearest_Mo_site_A": 1.25, "Bader_charge_e": -0.81}, "over_the_lowest_form_eV": {"r²SCAN": 0.0}}], "lowest_form_over_the_lowest_state_of_F_here_eV": {"r²SCAN": 1.02, "PBEsol": 0.82, "RPBE": 0.67}}, {"defect": "F in place of Mo, with one Mo vacancy", "not_calculated": "The learned potential put this defect's forms, and any routes that it found, over 1 eV above another's."}, {"defect": "F as an interstitial", "searched": {"PET-MAD": {"starts": 224, "forms": 86, "paths": 593}, "r²SCAN": {"forms": 18, "paths": 17, "further_tops_looked_at": 11}}, "forms": [{"form": "A", "F": {"height_A": 0.71, "neighbours_A": {"Ta": [2.02, 2.02, 2.04], "Mo": [2.26]}, "next_atom_beyond_those_A": 2.58, "Voronoi_volume_A3": 11.0, "Bader_charge_e": -0.83}, "over_the_lowest_form_eV": {"r²SCAN": 0.0}}, {"form": "B", "F": {"height_A": 0.73, "neighbours_A": {"Ta": [2.01, 2.02, 2.05], "Mo": [2.21]}, "next_atom_beyond_those_A": 2.54, "Voronoi_volume_A3": 11.1, "Bader_charge_e": -0.83}, "over_the_lowest_form_eV": {"r²SCAN": 0.01}}, {"form": "C", "F": {"height_A": 0.73, "neighbours_A": {"Ta": [2.0, 2.02, 2.05], "Mo": [2.18]}, "next_atom_beyond_those_A": 2.51, "Voronoi_volume_A3": 11.2, "Bader_charge_e": -0.83}, "over_the_lowest_form_eV": {"r²SCAN": 0.04}}, {"form": "D", "F": {"height_A": 0.73, "neighbours_A": {"Ta": [2.0, 2.02, 2.03], "Mo": [2.17]}, "next_atom_beyond_those_A": 2.51, "Voronoi_volume_A3": 11.2, "Bader_charge_e": -0.83}, "over_the_lowest_form_eV": {"r²SCAN": 0.1}}, {"form": "E", "F": {"height_A": 0.64, "neighbours_A": {"Ta": [2.01, 2.02, 2.05], "Mo": [2.18]}, "next_atom_beyond_those_A": 2.63, "Voronoi_volume_A3": 10.8, "Bader_charge_e": -0.83}, "over_the_lowest_form_eV": {"r²SCAN": 0.37}}, {"form": "F", "F": {"height_A": 0.13, "neighbours_A": {"Ta": [2.04, 2.09, 2.2], "Mo": [2.14, 2.2]}, "next_atom_beyond_those_A": 2.54, "Voronoi_volume_A3": 10.8, "Bader_charge_e": -0.85}, "over_the_lowest_form_eV": {"r²SCAN": 0.55}}, {"form": "G", "F": {"height_A": 0.13, "neighbours_A": {"Ta": [2.08, 2.1, 2.14], "Mo": [2.13, 2.21, 2.71], "N": [2.54]}, "next_atom_beyond_those_A": 3.36, "Voronoi_volume_A3": 10.6, "Bader_charge_e": -0.85}, "over_the_lowest_form_eV": {"r²SCAN": 0.58}}, {"form": "H", "F": {"height_A": 0.14, "neighbours_A": {"Ta": [2.03, 2.08, 2.22], "Mo": [2.1, 2.27]}, "next_atom_beyond_those_A": 2.54, "Voronoi_volume_A3": 10.9, "Bader_charge_e": -0.85}, "over_the_lowest_form_eV": {"r²SCAN": 0.7}}, {"form": "I", "F": {"height_A": 0.73, "neighbours_A": {"Ta": [1.99, 2.0, 2.02], "Mo": [2.15]}, "next_atom_beyond_those_A": 2.56, "Voronoi_volume_A3": 10.7, "Bader_charge_e": -0.83}, "over_the_lowest_form_eV": {"r²SCAN": 0.77}}, {"form": "J", "F": {"height_A": 0.29, "neighbours_A": {"Mo": [2.01], "Ta": [2.03, 2.04, 2.07]}, "next_atom_beyond_those_A": 2.43, "Voronoi_volume_A3": 11.3, "Bader_charge_e": -0.84}, "over_the_lowest_form_eV": {"r²SCAN": 0.89}}, {"form": "K", "F": {"height_A": 0.33, "neighbours_A": {"Mo": [1.98], "Ta": [2.02, 2.04, 2.04], "N": [2.41]}, "next_atom_beyond_those_A": 2.94, "Voronoi_volume_A3": 11.5, "Bader_charge_e": -0.84}, "over_the_lowest_form_eV": {"r²SCAN": 1.14}}, {"form": "L", "F": {"height_A": 0.17, "neighbours_A": {"Ta": [2.05, 2.1, 2.11], "Mo": [2.05, 2.41, 2.66], "N": [2.52]}, "next_atom_beyond_those_A": 3.38, "Voronoi_volume_A3": 10.6, "Bader_charge_e": -0.85}, "over_the_lowest_form_eV": {"r²SCAN": 1.2}}, {"form": "M", "F": {"height_A": 0.28, "neighbours_A": {"Mo": [1.99], "Ta": [2.02, 2.05, 2.05]}, "next_atom_beyond_those_A": 2.44, "Voronoi_volume_A3": 10.9, "Bader_charge_e": -0.84}, "over_the_lowest_form_eV": {"r²SCAN": 1.44}}, {"form": "N", "F": {"height_A": -0.66, "neighbours_A": {"Ta": [2.0], "Mo": [2.03, 2.04, 2.05]}, "next_atom_beyond_those_A": 2.86, "Voronoi_volume_A3": 11.6, "Bader_charge_e": -0.83}, "over_the_lowest_form_eV": {"r²SCAN": 1.62}}], "lowest_form_over_the_lowest_state_of_F_here_eV": {"r²SCAN": 0.0, "PBEsol": 0.0, "RPBE": 0.0}, "main_hops": [{"hop": 1, "between_forms": ["C", "H"], "atoms_that_move_A": [["F", 1.71]], "F_at_the_top": {"height_A": 0.02, "neighbours_A": {"Ta": [2.05, 2.06], "Mo": [2.08, 2.11]}, "next_atom_beyond_those_A": 2.8, "Voronoi_volume_A3": 11.7, "Bader_charge_e": -0.87}, "top_over_its_two_ends_eV": {"r²SCAN": [1.39, 0.73]}, "top_over_the_lowest_form_eV": {"r²SCAN": 1.43}}, {"hop": 2, "between_forms": ["B", "H"], "atoms_that_move_A": [["F", 1.9]], "F_at_the_top": {"height_A": 0.51, "neighbours_A": {"Ta": [1.99, 2.0, 2.32], "Mo": [2.04], "N": [2.36]}, "next_atom_beyond_those_A": 2.96, "Voronoi_volume_A3": 11.8, "Bader_charge_e": -0.84}, "top_over_its_two_ends_eV": {"r²SCAN": [1.44, 0.74]}, "top_over_the_lowest_form_eV": {"r²SCAN": 1.44}}, {"hop": 3, "between_forms": ["A", "J"], "atoms_that_move_A": [["F", 1.7]], "F_at_the_top": {"height_A": 0.51, "neighbours_A": {"Ta": [1.98, 1.99, 2.34], "Mo": [2.04], "N": [2.36]}, "next_atom_beyond_those_A": 2.94, "Voronoi_volume_A3": 11.9, "Bader_charge_e": -0.84}, "top_over_its_two_ends_eV": {"r²SCAN": [1.45, 0.57]}, "top_over_the_lowest_form_eV": {"r²SCAN": 1.45}}, {"hop": 4, "between_forms": ["C", "F"], "atoms_that_move_A": [["F", 1.82]], "F_at_the_top": {"height_A": 0.48, "neighbours_A": {"Ta": [1.99, 1.99, 2.35], "Mo": [2.04], "N": [2.36]}, "next_atom_beyond_those_A": 2.94, "Voronoi_volume_A3": 11.8, "Bader_charge_e": -0.84}, "top_over_its_two_ends_eV": {"r²SCAN": [1.5, 0.99]}, "top_over_the_lowest_form_eV": {"r²SCAN": 1.54}}, {"hop": 5, "between_forms": ["E", "K"], "atoms_that_move_A": [["F", 1.81]], "F_at_the_top": {"height_A": -0.02, "neighbours_A": {"Ta": [2.01, 2.09], "Mo": [2.02, 2.14]}, "next_atom_beyond_those_A": 2.74, "Voronoi_volume_A3": 11.2, "Bader_charge_e": -0.86}, "top_over_its_two_ends_eV": {"r²SCAN": [1.65, 0.89]}, "top_over_the_lowest_form_eV": {"r²SCAN": 2.03}}, {"hop": 6, "between_forms": ["I", "L"], "atoms_that_move_A": [["F", 1.72]], "F_at_the_top": {"height_A": 0.1, "neighbours_A": {"Ta": [2.02, 2.06], "Mo": [2.04, 2.16]}, "next_atom_beyond_those_A": 2.66, "Voronoi_volume_A3": 10.9, "Bader_charge_e": -0.87}, "top_over_its_two_ends_eV": {"r²SCAN": [1.36, 0.93]}, "top_over_the_lowest_form_eV": {"r²SCAN": 2.12}}, {"hop": 7, "between_forms": ["G", "N"], "atoms_that_move_A": [["F", 1.63]], "F_at_the_top": {"height_A": -0.32, "neighbours_A": {"Ta": [1.96], "Mo": [2.0, 2.04]}, "next_atom_beyond_those_A": 2.41, "Voronoi_volume_A3": 11.9, "Bader_charge_e": -0.84}, "top_over_its_two_ends_eV": {"r²SCAN": [1.55, 0.5]}, "top_over_the_lowest_form_eV": {"r²SCAN": 2.13}}, {"hop": 8, "between_forms": ["I", "M"], "atoms_that_move_A": [["F", 1.87]], "F_at_the_top": {"height_A": 0.04, "neighbours_A": {"Mo": [2.03, 2.08], "Ta": [2.03, 2.04]}, "next_atom_beyond_those_A": 2.73, "Voronoi_volume_A3": 10.9, "Bader_charge_e": -0.87}, "top_over_its_two_ends_eV": {"r²SCAN": [1.48, 0.82]}, "top_over_the_lowest_form_eV": {"r²SCAN": 2.25}}], "lowest_route_along_[-111]": {"hops_in_a_repeat": 12, "repeat_A": {"[-111]": 13.64, "[1-12]": 7.72}, "highest_hop": 8, "migration_barrier_eV": {"r²SCAN": 2.25, "PBEsol": 1.97, "RPBE": 2.01}}, "lowest_route_along_[1-12]": {"hops_in_a_repeat": 6, "repeat_A": {"[-111]": 0.0, "[1-12]": 7.72}, "highest_hop": 4, "migration_barrier_eV": {"r²SCAN": 1.54, "PBEsol": 1.46, "RPBE": 1.37}}}], "result": {"in the perfect crystal": {"carried_in_r²SCAN_by": "F as an interstitial", "activation_energy_eV": {"r²SCAN": 0.57, "PBEsol": 0.65, "RPBE": 0.71}}, "along [-111]": {"carried_in_r²SCAN_by": "F as an interstitial", "activation_energy_eV": {"r²SCAN": 2.25, "PBEsol": 1.97, "RPBE": 2.01}}, "along [1-12]": {"carried_in_r²SCAN_by": "F as an interstitial", "activation_energy_eV": {"r²SCAN": 1.54, "PBEsol": 1.46, "RPBE": 1.37}}, "segregation_energy_eV_negative_if_bound": {"r²SCAN": -1.91, "PBEsol": -1.63, "RPBE": -1.47}, "easiest_top_over_the_lowest_state_in_the_perfect_crystal_eV": {"r²SCAN": -0.38, "PBEsol": -0.17, "RPBE": -0.1}, "easiest_direction_less_the_perfect_crystal_eV": {"r²SCAN": 0.97, "PBEsol": 0.81, "RPBE": 0.66}, "agreement": "The methods agree on the sign. In r²SCAN, PBEsol and RPBE the activation energy is higher along the interface. They span 0.31 eV, or 32% of the largest.", "with_the_segregation_energy_counted": {"about": "That difference plus the segregation energy is the change in the activation energy of the flux of F, while it's dilute and in equilibrium with the perfect crystal. A strongly bound one soon fills its sites, and then gains less.", "easiest_direction_less_the_perfect_crystal_eV": {"r²SCAN": -0.95, "PBEsol": -0.82, "RPBE": -0.81}, "agreement": "The methods agree on the sign. In r²SCAN, PBEsol and RPBE that flux has a lower activation energy along the interface. They span 0.14 eV, or 15% of the largest."}, "log10_rates": {"about": "The common logarithm of (kT/h) exp(−E/kT), per second, with that activation energy as E. The prefactor is assumed, and entropies and correlation are left out, so it may be off by a few powers of ten.", "at_100_C": {"easiest direction": {"r²SCAN": -7.9, "PBEsol": -6.8, "RPBE": -5.6, "spread": 2.3}, "perfect crystal": {"r²SCAN": 5.2, "PBEsol": 4.1, "RPBE": 3.3, "spread": 1.9}}, "at_400_C": {"easiest direction": {"r²SCAN": 1.6, "PBEsol": 2.2, "RPBE": 2.9, "spread": 1.3}, "perfect crystal": {"r²SCAN": 8.9, "PBEsol": 8.3, "RPBE": 7.8, "spread": 1.1}}}}, "structures": {"of": "F as an interstitial, at the interface, relaxed in r²SCAN", "cell_A": [[0.0, 7.7175, 0.0], [-13.6428, 0.0, 0.0], [-0.8689, -1.413, 24.5561]], "interface_at_z_A": 12.28, "symbols": "Mo Mo Mo Mo Mo Mo Mo Mo Mo Mo Mo Mo Mo Mo Mo N N N N N N N N N N N N N N Ta Ta Ta Ta Ta Ta Ta Ta Ta Ta Ta Ta Ta Ta Mo Mo Mo Mo Mo Mo Mo Mo Mo Mo Mo Mo Mo Mo Mo Mo Mo Mo Mo Mo Mo Mo Mo Mo Mo Mo Mo Mo Mo Mo Mo Mo Mo Mo Mo Mo Mo Mo Mo Mo Mo Mo Mo Mo Mo Mo Mo Mo Mo Mo Mo Mo Mo Mo Mo Mo Mo Mo Mo Mo Mo Mo Mo Mo Mo Mo Mo Mo Mo Mo Mo Mo Mo Mo Mo Ta Ta Ta Ta Ta Ta Ta Ta Ta Ta Ta Ta Ta Ta N N N N N N N N N N N N N N Ta Ta Ta Ta Ta Ta Ta Ta Ta Ta Ta Ta Ta Ta N N N N N N N N N N N N N N Ta Ta Ta Ta Ta Ta Ta Ta Ta Ta Ta Ta Ta Ta F", "lowest_form_A": [[1.03, -1.68, 24.53], [0.11, -6.86, 24.51], [-0.8, -4.3, 24.51], [3.75, -1.59, 24.49], [2.85, -6.74, 24.52], [1.95, -4.21, 24.54], [6.5, -1.71, 24.45], [5.58, -6.8, 24.46], [4.66, -4.19, 24.46], [9.23, -1.82, 24.5], [8.32, -6.94, 24.47], [7.41, -4.33, 24.46], [11.92, -1.76, 24.55], [11.88, -5.52, 0.0], [10.12, -4.39, 24.54], [12.66, -4.96, 20.65], [9.75, -4.38, 20.65], [6.84, -3.89, 20.66], [3.92, -3.42, 20.68], [0.98, -2.83, 20.67], [11.69, -2.18, 20.65], [8.79, -1.64, 20.65], [5.87, -8.88, 20.66], [2.94, -8.38, 20.68], [0.0, -7.75, 20.65], [10.72, -7.13, 20.65], [7.82, -6.62, 20.65], [4.9, -6.15, 20.67], [1.96, -5.61, 20.68], [12.35, -6.58, 22.11], [9.42, -5.96, 22.14], [6.52, -5.57, 22.13], [3.61, -5.16, 22.14], [0.66, -4.51, 22.12], [11.37, -3.78, 22.12], [8.45, -3.24, 22.14], [5.56, -2.87, 22.14], [2.63, -2.4, 22.14], [-0.32, -1.69, 22.12], [10.4, -8.71, 22.13], [7.48, -8.26, 22.13], [4.59, -7.88, 22.14], [1.64, -7.33, 22.13], [0.98, -1.58, 2.21], [0.08, -6.73, 2.21], [12.81, -4.17, 2.2], [3.72, -1.56, 2.17], [2.81, -6.7, 2.18], [1.89, -4.14, 2.2], [6.44, -1.57, 2.13], [5.54, -6.71, 2.14], [4.63, -4.13, 2.15], [9.16, -1.6, 2.15], [8.26, -6.74, 2.13], [7.35, -4.15, 2.13], [11.9, -1.6, 2.18], [10.98, -6.75, 2.18], [10.07, -4.18, 2.16], [0.07, -2.86, 4.4], [12.8, -0.29, 4.4], [11.89, -5.44, 4.4], [2.82, -2.86, 4.4], [1.91, -0.29, 4.4], [0.99, -5.44, 4.4], [5.53, -2.86, 4.38], [4.63, -0.28, 4.39], [3.72, -5.43, 4.4], [8.25, -2.87, 4.38], [7.34, -0.29, 4.38], [6.44, -5.43, 4.38], [10.98, -2.87, 4.39], [10.06, -0.3, 4.38], [9.15, -5.44, 4.38], [12.8, -4.15, 6.61], [11.89, -1.58, 6.61], [10.97, -6.73, 6.61], [1.9, -4.14, 6.63], [1.0, -1.58, 6.62], [0.08, -6.72, 6.62], [4.62, -4.14, 6.64], [3.72, -1.57, 6.64], [2.81, -6.71, 6.64], [7.34, -4.15, 6.63], [6.43, -1.58, 6.64], [5.53, -6.72, 6.64], [10.06, -4.16, 6.61], [9.15, -1.59, 6.62], [8.24, -6.73, 6.62], [11.89, -5.44, 8.8], [10.98, -2.88, 8.83], [10.06, -8.04, 8.81], [0.98, -5.41, 8.84], [0.08, -2.85, 8.81], [12.8, -8.01, 8.79], [3.72, -5.41, 8.88], [2.82, -2.83, 8.86], [1.91, -7.98, 8.85], [6.43, -5.44, 8.88], [5.53, -2.86, 8.89], [4.62, -7.99, 8.88], [9.15, -5.46, 8.84], [8.24, -2.89, 8.86], [7.34, -8.03, 8.87], [10.94, -6.75, 10.94], [10.06, -4.27, 11.04], [9.16, -1.7, 11.05], [0.08, -6.67, 11.02], [12.8, -4.17, 11.08], [11.9, -1.67, 11.0], [2.8, -6.58, 11.09], [1.89, -4.01, 11.06], [1.01, -1.47, 11.01], [5.54, -6.7, 11.13], [4.62, -4.08, 11.13], [3.71, -1.46, 11.12], [8.26, -6.84, 11.08], [7.36, -4.23, 11.11], [6.44, -1.61, 11.12], [12.31, -6.35, 13.45], [9.41, -5.95, 13.45], [6.51, -5.52, 13.46], [3.63, -5.15, 13.45], [0.73, -4.58, 13.48], [11.33, -3.73, 13.47], [8.4, -3.25, 13.46], [5.54, -2.83, 13.47], [2.7, -2.41, 13.46], [-0.1, -1.91, 13.47], [10.14, -1.02, 13.47], [7.42, -8.21, 13.46], [4.58, -7.84, 13.46], [1.64, -7.38, 13.45], [12.68, -4.96, 14.96], [9.74, -4.37, 14.94], [6.83, -3.88, 14.95], [3.94, -3.42, 14.94], [1.03, -2.87, 14.95], [11.7, -2.22, 14.97], [8.76, -1.63, 14.94], [5.86, -1.15, 14.95], [2.96, -8.38, 14.92], [0.04, -7.78, 14.92], [10.7, -7.11, 14.94], [7.8, -6.6, 14.94], [4.9, -6.14, 14.94], [1.99, -5.63, 14.93], [12.36, -6.64, 16.34], [9.42, -6.06, 16.35], [6.51, -5.55, 16.36], [3.59, -5.04, 16.36], [0.68, -4.48, 16.36], [11.38, -3.86, 16.36], [8.45, -3.31, 16.36], [5.54, -2.81, 16.36], [2.63, -2.29, 16.36], [-0.31, -1.7, 16.35], [10.4, -1.1, 16.35], [7.47, -8.28, 16.36], [4.56, -7.78, 16.36], [1.64, -7.25, 16.35], [12.68, -4.99, 17.79], [9.75, -4.41, 17.8], [6.84, -3.89, 17.8], [3.92, -3.38, 17.81], [0.99, -2.81, 17.8], [11.7, -2.21, 17.79], [8.78, -1.66, 17.8], [5.86, -1.15, 17.81], [2.94, -8.34, 17.8], [0.01, -7.76, 17.79], [10.73, -7.17, 17.79], [7.81, -6.63, 17.8], [4.89, -6.13, 17.81], [1.96, -5.58, 17.8], [12.35, -6.63, 19.23], [9.43, -6.06, 19.24], [6.51, -5.55, 19.24], [3.58, -5.04, 19.25], [0.66, -4.46, 19.24], [11.38, -3.86, 19.24], [8.46, -3.31, 19.24], [5.53, -2.81, 19.25], [2.61, -2.28, 19.25], [-0.31, -1.69, 19.23], [10.4, -8.82, 19.23], [7.48, -8.29, 19.24], [4.56, -7.79, 19.25], [1.64, -7.24, 19.24], [12.06, -8.33, 12.99]], "top_of_the_easiest_route_A": [[1.03, -1.68, 24.53], [0.11, -6.86, 24.51], [-0.8, -4.3, 24.51], [3.75, -1.59, 24.49], [2.85, -6.74, 24.52], [1.95, -4.21, 24.54], [6.5, -1.71, 24.45], [5.58, -6.8, 24.46], [4.66, -4.19, 24.46], [9.23, -1.82, 24.5], [8.32, -6.94, 24.47], [7.41, -4.33, 24.46], [11.92, -1.76, 24.55], [11.88, -5.52, 0.0], [10.12, -4.39, 24.54], [12.66, -4.96, 20.65], [9.75, -4.38, 20.65], [6.84, -3.89, 20.66], [3.92, -3.42, 20.68], [0.98, -2.83, 20.67], [11.69, -2.18, 20.65], [8.79, -1.64, 20.65], [5.87, -8.88, 20.66], [2.94, -8.38, 20.68], [0.0, -7.75, 20.65], [10.72, -7.13, 20.65], [7.82, -6.62, 20.65], [4.9, -6.15, 20.67], [1.96, -5.61, 20.68], [12.35, -6.58, 22.11], [9.42, -5.96, 22.14], [6.52, -5.57, 22.13], [3.61, -5.16, 22.14], [0.66, -4.51, 22.12], [11.37, -3.78, 22.12], [8.45, -3.24, 22.14], [5.56, -2.87, 22.14], [2.63, -2.4, 22.14], [-0.32, -1.69, 22.12], [10.4, -8.71, 22.13], [7.48, -8.26, 22.13], [4.59, -7.88, 22.14], [1.64, -7.33, 22.13], [0.99, -1.6, 2.21], [0.08, -6.75, 2.21], [12.81, -4.19, 2.19], [3.73, -1.57, 2.16], [2.81, -6.72, 2.17], [1.9, -4.16, 2.19], [6.45, -1.58, 2.13], [5.55, -6.72, 2.14], [4.64, -4.15, 2.15], [9.16, -1.61, 2.14], [8.26, -6.75, 2.13], [7.35, -4.17, 2.13], [11.9, -1.62, 2.18], [10.98, -6.77, 2.17], [10.07, -4.19, 2.16], [0.08, -2.9, 4.38], [12.8, -0.33, 4.38], [11.89, -5.47, 4.39], [2.83, -2.9, 4.39], [1.92, -0.33, 4.39], [1.0, -5.47, 4.38], [5.54, -2.89, 4.38], [4.64, -0.32, 4.38], [3.74, -5.46, 4.38], [8.25, -2.9, 4.37], [7.35, -0.32, 4.37], [6.45, -5.46, 4.37], [10.98, -2.9, 4.38], [10.07, -0.33, 4.37], [9.16, -5.48, 4.37], [12.81, -4.2, 6.59], [11.89, -1.64, 6.59], [10.98, -6.78, 6.6], [1.92, -4.19, 6.6], [1.0, -1.63, 6.6], [0.08, -6.77, 6.58], [4.64, -4.2, 6.63], [3.74, -1.62, 6.62], [2.83, -6.77, 6.61], [7.35, -4.2, 6.63], [6.45, -1.63, 6.63], [5.55, -6.77, 6.63], [10.06, -4.2, 6.6], [9.16, -1.64, 6.62], [8.25, -6.78, 6.62], [11.88, -5.5, 8.76], [10.99, -2.95, 8.82], [10.07, -8.11, 8.82], [1.0, -5.49, 8.76], [0.08, -2.93, 8.79], [12.81, -8.09, 8.76], [3.75, -5.48, 8.85], [2.83, -2.91, 8.83], [1.93, -8.07, 8.79], [6.45, -5.5, 8.88], [5.55, -2.91, 8.88], [4.65, -8.06, 8.86], [9.16, -5.52, 8.84], [8.26, -2.95, 8.86], [7.35, -8.08, 8.88], [10.94, -6.9, 10.97], [10.09, -4.35, 11.05], [9.2, -1.77, 11.07], [0.05, -6.79, 10.75], [12.79, -4.28, 11.03], [11.92, -1.71, 11.04], [2.85, -6.71, 11.01], [1.89, -4.19, 11.03], [0.98, -1.71, 10.99], [5.55, -6.76, 11.12], [4.63, -4.14, 11.11], [3.71, -1.55, 11.1], [8.27, -6.89, 11.1], [7.38, -4.27, 11.11], [6.47, -1.66, 11.12], [12.04, -6.38, 13.46], [9.32, -5.89, 13.45], [6.5, -5.53, 13.46], [3.6, -5.14, 13.44], [0.63, -4.37, 13.48], [11.32, -3.68, 13.47], [8.42, -3.19, 13.46], [5.54, -2.86, 13.46], [2.62, -2.41, 13.46], [-0.33, -1.63, 13.54], [10.36, -0.96, 13.46], [7.46, -8.24, 13.46], [4.64, -7.86, 13.46], [1.92, -7.41, 13.5], [12.63, -4.92, 14.94], [9.72, -4.33, 14.95], [6.83, -3.87, 14.95], [3.92, -3.4, 14.93], [0.96, -2.8, 14.96], [11.69, -2.14, 14.96], [8.77, -1.6, 14.95], [5.88, -1.15, 14.95], [2.99, -8.38, 14.97], [0.02, -7.79, 15.04], [10.69, -7.08, 14.95], [7.79, -6.6, 14.95], [4.9, -6.14, 14.93], [1.95, -5.61, 14.89], [12.35, -6.61, 16.35], [9.41, -6.04, 16.36], [6.5, -5.54, 16.36], [3.58, -5.03, 16.35], [0.65, -4.45, 16.35], [11.36, -3.83, 16.36], [8.44, -3.29, 16.36], [5.53, -2.8, 16.36], [2.61, -2.28, 16.37], [-0.32, -1.67, 16.39], [10.39, -1.07, 16.36], [7.48, -8.27, 16.36], [4.57, -7.78, 16.36], [1.63, -7.22, 16.36], [12.67, -4.97, 17.8], [9.74, -4.4, 17.8], [6.83, -3.88, 17.8], [3.91, -3.37, 17.8], [0.99, -2.8, 17.81], [11.69, -2.2, 17.81], [8.78, -1.65, 17.8], [5.86, -1.15, 17.81], [2.94, -8.33, 17.81], [0.01, -7.74, 17.81], [10.72, -7.15, 17.8], [7.8, -6.62, 17.8], [4.88, -6.12, 17.8], [1.96, -5.57, 17.8], [12.35, -6.62, 19.24], [9.43, -6.06, 19.24], [6.5, -5.55, 19.24], [3.58, -5.04, 19.25], [0.66, -4.46, 19.24], [11.37, -3.86, 19.24], [8.45, -3.31, 19.24], [5.53, -2.81, 19.25], [2.61, -2.28, 19.25], [-0.32, -1.68, 19.25], [10.4, -8.81, 19.24], [7.48, -8.28, 19.24], [4.56, -7.78, 19.25], [1.63, -7.23, 19.25], [0.08, -7.17, 12.76]]}, "run_times": ["search for forms and paths on the learned potential PET-MAD, 16 runs (127 to 189 atoms): 2 to 1,145 s each on 8 vCPUs (AMD EPYC, Intel Xeon).", "search for forms and paths on the learned potential PET-MAD, 2 runs (187 to 189 atoms): 7,114 to 10,114 s each on 16 vCPUs (AMD EPYC, Intel Xeon).", "force constants on the learned potential PET-MAD, from which DFT's optimiser starts, 13 runs (188 to 189 atoms): 86 to 231 s each on 8 vCPUs (AMD EPYC, Intel Xeon).", "r²SCAN relaxations of forms, paths and saddles in the DFT code, 15 runs (188 to 189 atoms): 32 to 170 s each on one H100.", "r²SCAN single point, with a search for lower electronic states, in the DFT code, 24 runs (188 to 189 atoms): 70 to 87 s each on one H100.", "PBEsol stresses of the perfect crystal, for its lattice, in the DFT code (1 atoms): 5 s on 16 vCPUs (AMD EPYC).", "PBEsol single point, with a search for lower electronic states, in the DFT code, 5 runs (188 to 189 atoms): 32 to 40 s each on one H100.", "RPBE stresses of the perfect crystal, for its lattice, in the DFT code (1 atoms): 4 s on 16 vCPUs (AMD EPYC).", "RPBE single point, with a search for lower electronic states, in the DFT code, 5 runs (188 to 189 atoms): 34 to 44 s each on one H100.", "PBEsol single point, with a search for lower electronic states, in the DFT code, 2 runs (128 to 188 atoms): 219 to 1,304 s each on 16 vCPUs (AMD EPYC, Intel Xeon 6975P-C).", "RPBE single point, with a search for lower electronic states, in the DFT code, 2 runs (128 to 188 atoms): 174 to 2,059 s each on 16 vCPUs (AMD EPYC, AMD EPYC 9755).", "r²SCAN relaxations of forms, paths and saddles in the DFT code, 5 runs (128 to 129 atoms): 167 to 775 s each on 16 vCPUs (AMD EPYC).", "r²SCAN single point, with a search for lower electronic states, in the DFT code, 3 runs (128 to 129 atoms): 37 to 40 s each on one H200.", "PBEsol single point, with a search for lower electronic states, in the DFT code, 3 runs (128 to 129 atoms): 29 to 32 s each on one H200.", "RPBE single point, with a search for lower electronic states, in the DFT code, 3 runs (128 to 129 atoms): 16 to 25 s each on one H200.", "r²SCAN relaxations of forms, paths and saddles in the DFT code, in which at least one calculation stopped for want of memory, 5 runs: 123 to 433 s each on 8 vCPUs (AMD EPYC).", "r²SCAN relaxations of forms, paths and saddles in the DFT code (129 atoms): 398 s on 32 vCPUs (AMD EPYC).", "r²SCAN single point, with a search for lower electronic states, in the DFT code (128 atoms): 310 s on 16 vCPUs (AMD EPYC)."]}